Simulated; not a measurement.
{"formula": "ZnC8O4F4·4H2O", "space_group": "P-1", "property": "orbital make-up of the electronic states", "method": {"name": "r²SCAN+rVV10, with Löwdin's projections of the states", "program": "our DFT code", "known_error": "In our tests on 61 crystals, our DFT code and VASP agreed within 0.05 eV on a centre and 1 point on a share nine times in ten, but another choice of orbitals often changes a share by 10 to 60% of itself, and typically moves a centre by 0.1 eV, or by 0.3 for an early metal's d and 0.7 for a metal's p."}, "notes": ["Our DFT code projects the states on free atoms' orbitals, made orthogonal by Löwdin's method, and our own script averages over energy, so counts and shares are approximate.", "A shell's centre is the mean energy of the middle 80% of its filled states, over all its element's atoms, and its marks are the means around their 10% and 90% points. Its count includes its share of the bonds, so a formally empty shell has one too.", "What a shell has below the lowest energy that is counted, as in the 2s bands of N, O and F, is left out, so its count can be short.", "In our tests against measurement (in arXiv:1505.05245 and arXiv:2007.11150), r²SCAN put the d states of Zn and Cd 1.6 to 3.2 eV too high.", "Energies are from the valence-band top, and states are counted down to −12 eV, or −17 for Zn 3d. A shell may have gaps between its marks, so its centre is a mean and needn't be a level. Weight in a distant band can pull a mark far out, and the centre too.", "The shares of the highest filled and the lowest empty state are means over any states that are degenerate with them. Those within 0.3 eV can differ, since a flatter band nearby can outweigh that state.", "The rest of the states lies in shells that aren't named, such as most elements' outer s, or in no orbital, as between the atoms. Most metals' empty p shells aren't projected on, so their neighbours' counts and shares take in part of that weight.", "The remaining notes are on the crystal's structure and ground state.", "The gap in r²SCAN+rVV10 is typically 20 to 30% too narrow, by our tests."], "values": {"filled_shells": {"Zn 3d": {"electrons_per_atom": 10.0, "centre_eV": -3.84, "lower_mark_eV": -5.4, "upper_mark_eV": -1.8}, "H 1s": {"electrons_per_atom": 0.4, "centre_eV": -7.41, "lower_mark_eV": -8.6, "upper_mark_eV": -4.4}, "C 2p": {"electrons_per_atom": 2.1, "centre_eV": -5.4, "lower_mark_eV": -9.3, "upper_mark_eV": -0.5}, "O 2p": {"electrons_per_atom": 4.9, "centre_eV": -3.75, "lower_mark_eV": -7.7, "upper_mark_eV": -0.9}, "F 2p": {"electrons_per_atom": 5.2, "centre_eV": -5.89, "lower_mark_eV": -9.2, "upper_mark_eV": -3.1}}, "shares_within_0.3_eV_of_the_valence_band_top_percent": {"C 2p": 71, "F 2p": 25, "O 2p": 3, "the rest": 1}, "shares_within_0.3_eV_of_the_conduction_band_bottom_percent": {"C 2p": 73, "O 2p": 20, "F 2p": 3, "the rest": 4}, "shares_of_the_highest_filled_state_percent": {"C 2p": 69, "F 2p": 26, "O 2p": 3, "the rest": 1}, "shares_of_the_lowest_empty_state_percent": {"C 2p": 74, "O 2p": 18, "F 2p": 3, "H 1s": 1, "the rest": 5}}, "structure": {"cell": {"a": 5.04, "b": 6.481, "c": 8.954, "alpha": 73.26, "beta": 91.04, "gamma": 74.15}, "sites": [["Zn", "1a", 0, 0, 0], ["H", "2i", 0.1604, 0.1773, 0.209], ["H", "2i", 0.1853, 0.5916, 0.0847], ["H", "2i", 0.3138, 0.6596, 0.9277], ["H", "2i", 0.4225, -0.0049, 0.1815], ["C", "2i", 0.1843, 0.3673, 0.7638], ["C", "2i", 0.3421, 0.438, 0.6265], ["C", "2i", 0.3838, 0.3272, 0.513], ["C", "2i", 0.4593, 0.6134, 0.6087], ["O", "2i", 0.0204, 0.5201, 0.8052], ["O", "2i", 0.2283, 0.1586, 0.8269], ["O", "2i", 0.2207, 0.0366, 0.1837], ["O", "2i", 0.2927, 0.6925, 0.0263], ["F", "2i", 0.2669, 0.165, 0.5168], ["F", "2i", 0.4297, 0.7276, 0.7135]], "relaxed_in": "r²SCAN+rVV10", "starting_structure": "a measured one from the Crystallography Open Database"}, "ground_state": {"method": "r²SCAN+rVV10", "program": "our DFT code", "energy_above_hull_meV_per_atom": 202, "magnetic_order": "none"}, "notes_on_the_results": {"notes": ["The remaining notes are on the crystal's structure and ground state.", "Its volume ends 8% smaller than in the measured structure from which it began. The calculation leaves out thermal and zero-point expansion."]}, "run_times": {"this_property": ["Our DFT code, r²SCAN+rVV10 single point with density of states (29 atoms, 75 k-points, 840-point k-mesh for the density of states): 60 s on 16 vCPUs (AMD EPYC)."]}}